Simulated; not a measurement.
{"formula": "C28H16Br4N4", "space_group": "P-1", "property": "refractive index and optical absorption", "method": {"name": "r²SCAN+rVV10 by independent particles, moved to HSE06's gap, without excitons, local fields, phonons or spin–orbit coupling", "program": "dft", "known_error": "In our tests on three crystals of molecules or rare-gas atoms the refractive index was 6 to 9% too high, partly because their relaxed cells are denser than the measured ones."}, "notes": ["Local fields, which are strong in a molecule or a molecular ion, would lower the index most along its bonds, and can halve the birefringence.", "The onsets rest on HSE06's gap, which is too narrow in such crystals, and leave out excitons, which lower a real edge and so take back much of that error, or reverse it. In our two tests, that gap lay 0.3 and 0.4 eV above the measured edge of absorption.", "Coordinates of k are in the reciprocal axes of the conventional cell.", "The remaining notes are on the crystal's structure and ground state.", "In a crystal of molecules, the gap in r²SCAN+rVV10 was typically 35 to 45% narrower than by G₀W₀ in our tests."], "values": {"refractive_index_at_long_wavelengths": 2.06, "electronic_permittivity": 4.24, "refractive_index_at_589_nm": 2.23, "refractive_index_at_589_nm_by_polarisation": {"at 18° from b": 1.75, "at 34° from c": 2.29, "at 43° from a": 2.58}, "birefringence_at_long_wavelengths": 0.632, "birefringence_at_589_nm": 0.822, "abbe_number": 6.0, "onset_of_direct_absorption_at_1_per_μm_eV": 2.79, "onset_above_band_gap_eV": 0.16, "onset_of_direct_absorption_at_10_per_μm_eV": 2.91, "direct_absorption_at_589_nm_per_μm": 0, "efficiency_of_an_ideal_solar_cell_0.5_μm_thick_by_direct_absorption_percent": 6.8}, "structure": {"cell": {"a": 5.988, "b": 10.023, "c": 10.968, "alpha": 68.4, "beta": 85.05, "gamma": 79.41}, "sites": [["C", "2i", 0.0196, 0.3017, 0.0559], ["C", "2i", 0.0924, 0.8286, 0.6755], ["C", "2i", 0.108, 0.1133, 0.7914], ["C", "2i", 0.1234, 0.1241, 0.2761], ["C", "2i", 0.1629, 0.1763, 0.656], ["C", "2i", 0.1806, 0.1903, 0.139], ["C", "2i", 0.186, 0.6553, 0.8941], ["C", "2i", 0.2427, 0.7211, 0.7592], ["C", "2i", 0.2585, 0.0076, 0.8758], ["C", "2i", 0.3642, 0.5496, 0.3313], ["C", "2i", 0.3695, 0.1338, 0.607], ["C", "2i", 0.4557, 0.5165, 0.4452], ["C", "2i", 0.4689, 0.9761, 0.3088], ["C", "2i", 0.4738, 0.9585, 0.8286], ["H", "2i", 0.0569, 0.8493, 0.1728], ["H", "2i", 0.0638, 0.3502, 0.9529], ["H", "2i", 0.0384, 0.2588, 0.5914], ["H", "2i", 0.1343, 0.8821, 0.5725], ["H", "2i", 0.219, 0.9586, 0.9794], ["H", "2i", 0.3085, 0.5704, 0.9581], ["H", "2i", 0.409, 0.6863, 0.7231], ["H", "2i", 0.4144, 0.1796, 0.5038], ["N", "2i", 0.2686, 0.0183, 0.3585], ["N", "2i", 0.3811, 0.1477, 0.0891], ["Br", "2i", 0.1127, 0.4662, 0.317], ["Br", "2i", 0.4789, 0.6738, 0.1721]], "relaxed_in": "r²SCAN+rVV10", "starting_structure": "a measured one from the Crystallography Open Database"}, "ground_state": {"method": "r²SCAN+rVV10", "program": "dft", "energy_above_hull_meV_per_atom": 398, "magnetic_order": "none"}, "notes_on_the_results": {"notes": ["Every transition is moved up by 0.67 eV, which makes the least direct gap 2.77 eV, as in HSE06. The band gap in HSE06 is 2.63 eV, and without phonons nothing is absorbed between the two.", "The transition across r²SCAN+rVV10's least direct gap, at the zone-boundary point k = (0.5, 0.5, 0), is forbidden or nearly so: its Kane energy 2|p|²/m is under 0.01 eV. The first transition at that point whose mean Kane energy is 1 eV or more lies 1.17 eV higher.", "Some polarisation reaches 1 per μm at 2.77 eV, and at 2.97 eV all of them do, a spread of 0.20 eV. The first polarisation lies at 19° from c and the last at 14° from b, 84° apart.", "Up to 10 eV, the mean ε₂, smoothed by 0.1 eV, has 6 peaks, of which the lowest in energy and the most prominent are 2.4 at 3.1 eV, 9.1 at 3.7 eV, 6.4 at 4.9 eV and 3.3 at 6.5 eV.", "Sunlight (AM1.5G) offers 4.7 mA/cm² above the band gap of 2.63 eV, of which a film 500 nm thick on a mirror, with no reflection at its front, absorbs 3.2 by direct transitions. With only the radiative loss of a perfect absorber with that gap, a film's efficiency would be 6.8%.", "The remaining notes are on the crystal's structure and ground state.", "Its volume ends 6% smaller than in the measured structure from which it began. The calculation leaves out thermal and zero-point expansion."]}, "run_times": {"this_property": ["HSE06 single point with band energies (52 atoms, 16 k-points, bands at 4 k-points): 33 s on 32 vCPUs (Intel Xeon).", "r²SCAN+rVV10 single point with independent-particle optics (52 atoms, 36 k-points, 18-point k-mesh for the optics, 225 bands, k·p interpolation between the k-points): 70 s on 16 vCPUs (Intel Xeon).", "r²SCAN+rVV10 single point with independent-particle optics (52 atoms, 36 k-points, 1 k-point for the optics, 70 empty bands): 44 s on 16 vCPUs (Intel Xeon).", "Together these used 48 vCPU-minutes."]}}